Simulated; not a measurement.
{"formula": "TiTaRhAu", "space_group": "P4mm", "property": "orbital make-up of the electronic states", "method": {"name": "r²SCAN, with Löwdin's projections of the states", "program": "our DFT code", "known_error": "In our tests on 61 crystals, our DFT code and VASP agreed within 0.05 eV on a centre and 1 point on a share nine times in ten, but another choice of orbitals often changes a share by 10 to 60% of itself, and typically moves a centre by 0.1 eV, or by 0.3 for an early metal's d and 0.7 for a metal's p."}, "notes": ["Our DFT code projects the states on free atoms' orbitals, made orthogonal by Löwdin's method, and our own script averages over energy, so counts and shares are approximate.", "A shell's centre is the mean energy of the middle 80% of its filled states, over all its element's atoms, and its marks are the means around their 10% and 90% points. Its count includes its share of the bonds, so a formally empty shell has one too.", "Energies are from the Fermi level, and states are counted down to −12 eV, or −17 for Ti 3d and Ta 5d. A shell may have gaps between its marks, so its centre is a mean and needn't be a level. Weight in a distant band can pull a mark far out, and the centre too.", "Densities of states are of both spins, and are converged to about 5%, except beside narrow peaks and in dips. Those at the Fermi level are averaged over about 0.1 eV, so beside a steep edge they take in its tail.", "The rest of the states lies in shells that aren't named, such as most elements' outer s, or in no orbital, as between the atoms. Most metals' empty p shells aren't projected on, so their neighbours' counts and shares take in part of that weight.", "These states are calculated without spin–orbit coupling, which would split Au 5d and Ta 5d."], "values": {"filled_shells": {"Ti 3d": {"electrons_per_atom": 2.9, "centre_eV": -1.84, "lower_mark_eV": -5.3, "upper_mark_eV": -0.4}, "Ta 5d": {"electrons_per_atom": 3.9, "centre_eV": -2.48, "lower_mark_eV": -5.0, "upper_mark_eV": -0.6}, "Rh 4d": {"electrons_per_atom": 8.3, "centre_eV": -2.84, "lower_mark_eV": -5.1, "upper_mark_eV": -0.9}, "Au 5d": {"electrons_per_atom": 9.5, "centre_eV": -5.21, "lower_mark_eV": -6.2, "upper_mark_eV": -3.0}}, "states_at_the_fermi_level_per_eV_per_atom": 0.48, "mean_states_per_eV_per_atom_in_ranges_from_the_fermi_level": {"−1.5 to 0 eV": 0.9, "−0.3 to 0 eV": 0.54, "0 to 0.3 eV": 0.49, "0 to 1.5 eV": 0.73}, "shares_at_the_fermi_level_percent": {"Ti 3d": 35, "Rh 4d": 22, "Ta 5d": 18, "Au 5d": 3, "the rest": 22}, "states_at_the_fermi_level_per_eV_per_atom_of_its_element": {"Ti 3d": 0.68, "Ta 5d": 0.34, "Rh 4d": 0.43, "Au 5d": 0.057}}, "structure": {"cell": {"a": 3.242, "c": 6.207}, "sites": [["Ti", "1a", 0, 0, 0], ["Ta", "1b", 0.5, 0.5, 0.2804], ["Rh", "1a", 0, 0, 0.4894], ["Au", "1b", 0.5, 0.5, 0.7695]], "relaxed_in": "r²SCAN", "starting_structure": "a calculated one from the Alexandria database"}, "ground_state": {"method": "r²SCAN", "program": "our DFT code", "energy_above_hull_meV_per_atom": 73, "magnetic_order": "none"}, "notes_on_the_results": {"notes": ["Within 1.5 eV of the Fermi level the density of states, per eV and atom and averaged over about 0.1 eV, is highest (1.37) at −0.70 eV. It stays above half of that from −1.38 to −0.38 eV. Within 1.5 eV of the Fermi level it is lowest (0.41) at the lower end of that range."]}, "run_times": {"this_property": ["Our DFT code, r²SCAN single point with density of states (4 atoms, 726 k-points, 4,400-point k-mesh for the density of states): 47 s on 4 vCPUs (AMD EPYC)."]}}